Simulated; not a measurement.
{"formula": "Fr2KYBr6", "space_group": "Fm-3m", "property": "electric field gradients and quadrupole couplings", "method": {"name": "r²SCAN+rVV10", "program": "dft", "known_error": "In our tests on 74 crystals, 83 quadrupole couplings of various elements lay typically 10% from the measured ones, and within 25% four times in five, though small ones can be far off."}, "notes": ["The gradients are for atoms at rest. Vzz is the tensor's principal value of largest size. A coupling is the size of eQVzz/h, for the isotope's tabulated quadrupole moment Q (Stone, IAEA, INDC(NDS)-0833, 2021).", "The values leave out spin–orbit coupling.", "The remaining notes are on the crystal's structure and ground state.", "Nearly all the compounds of Fr from which the hull is built are copies of like elements' compounds, so a missing competing phase is likelier than usual.", "The gap of a halide in r²SCAN+rVV10 is typically 25 to 35% too narrow, by our tests."], "values": {"sites": {"Fr": {"Vzz_1e21_V_per_m2": 0.0}, "K": {"Vzz_1e21_V_per_m2": 0.0}, "Y": {"Vzz_1e21_V_per_m2": 0.0}, "Br": {"Vzz_1e21_V_per_m2": 6.12, "asymmetry": 0.0, "Vzz_axis": "along ⟨100⟩ (along its bonds to K and Y)", "isotope": "79Br", "quadrupole_coupling_size_MHz": 45.7, "highest_NQR_line_MHz": 22.9}}}, "structure": {"cell": {"a": 11.661}, "sites": [["Fr", "8c", 0.25, 0.25, 0.25], ["K", "4a", 0, 0, 0], ["Y", "4b", 0.5, 0.5, 0.5], ["Br", "24e", 0.2627, 0, 0]], "relaxed_in": "r²SCAN+rVV10", "starting_structure": "a guess, made by putting other elements into another crystal's structure, with its cell estimated from like compounds, by learned potentials and a fit to DFT's volumes"}, "ground_state": {"method": "r²SCAN+rVV10", "program": "dft", "energy_above_hull_meV_per_atom": 4, "magnetic_order": "none"}, "notes_on_the_results": {"notes": ["Among the atoms of Br, Vzz lies along 3 different directions.", "By Löwdin's projections, Br's p orbital along the axis of Vzz holds 1.81 electrons, and the two across it 1.90 each on average. These counts move charge from anions to cations, so they compare only between sites with like neighbours, and to about 0.03 electron. In our tests an imbalance of under 0.2 electron followed the gradient poorly."]}, "run_times": {"this_property": ["r²SCAN+rVV10 single point with electric field gradients (10 atoms, 5×5×5 k-mesh): 24 s on 4 vCPUs (Intel Xeon).", "r²SCAN+rVV10 single point (10 atoms, 5×5×5 k-mesh): 22 s on 4 vCPUs (Intel Xeon).", "Together these used 3.1 vCPU-minutes."]}}